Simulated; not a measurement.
{"defect": "one of the stack's own Si–Si bonds", "passivant": "NH", "place": "1.5 Å into the Si₀.₇₅Ge₀.₂₅ from interface 1, strained Si₀.₇₅Ge₀.₂₅(001) under SiO₂", "stack": "SiO₂ on strained Si₀.₇₅Ge₀.₂₅(001)", "series": ["the passivants of one bond (at Si90–Si98, one of the stack's own Si–Si bonds) in a stack of SiO₂ on strained Si₀.₇₅Ge₀.₂₅(001), by the passivant"], "model": "The clean cell has 208 atoms and is 10.9 × 10.9 Å in the plane. It repeats 18 Å of Si₀.₇₅Ge₀.₂₅ and 12 Å of amorphous SiO₂, with no vacuum. In the plane the Si₀.₇₅Ge₀.₂₅ has r²SCAN's lattice constant of Si (a = 5.444 Å). The alloy is ordered, but its atoms that bond to the film's anions are all Si, and so are those that bear H. Its band edges are those of a 16-atom cell of another order, which in r²SCAN lay within 0.06 eV (about 10% of the gap) of the mean of six random 64-atom ones. The film is one small, fully bonded network of about 2.2 g/cm³, which stands in for the glass. The channel's atoms with one, two and three bonds to O number 2, 5 and 2 at interface 1, and 2, 5 and 0 at interface 2. The cell has the bonds of a model of SiO₂ on Si(001). That is one of 48 networks that were annealed by switching bonds under a model of springs, with six H atoms on chosen sorts of site. The learned potential PET-MAD relaxed the lowest, and r²SCAN chose among eight for a low energy, a clean gap, a small field in the channel and a usual density. The cell was aged until 47 anneals and pushes with PET-MAD proposed nothing that r²SCAN put 0.01 eV lower. r²SCAN then relaxed its atoms and its period. A real interface has many local structures, and this is only one. The disorder of so small a cell leaves a built-in field of about 0.5 V/nm in the film, in HSE06, which shifts its levels with depth. The alloy's order has two planes of pure Si and two of half Ge in turn, which a trend with depth will follow. The three planes beside interface 2 have no Ge.", "method": "Plane-wave PAW DFT in our DFT code, with waves that fade out about a cutoff of 510 eV and end at 561, the one k-point (¼, ¼, ¼) and 0.01 eV of Gaussian smearing. The meta-GGA r²SCAN and the screened hybrid HSE06 each relaxed all the atoms, at a fixed lattice. The learned potential PET-MAD, which knows no charge, relaxed 44 starts of the bare defect and 56 with the passivant, and proposed their forms. Rough neutral single points, and then the relaxed states' orbitals, suggested which charges could be stable with the Fermi level between about -1.6 and 2.5 eV on HSE06's scale below. No charge past ±4 was tried, nor past ±2 in a cell that differs from the clean one only by an O atom or an added H. r²SCAN relaxed the likeliest forms, and any that were built by rule, with the charge +2, +1 or 0 when bare and +2, +1 or 0 with the passivant. In each charge that the bare defect or the passivated one held, it also relaxed any new form among the lowest two that another learned potential found from those forms and 32 or more distortions. For the bare and the passivated defect that search had two rounds, whose starts and forms are counted together, repeats included. The second had more and other distortions, and handed up to twice as many forms to r²SCAN. HSE06 relaxed the lowest of them, and further starts. Each charge's lowest state was then solved again with a free spin and a search for lower electronic states. A charge counts only if it stays at the defect, and its periodic images are removed by this study's own solution of Komsa and Pasquarello's model for layered dielectrics. The single points are only of the charges that HSE06 holds. So small a cell can't show a shallow level. A layer's band edges are calculated apart, in the same functional on a k-mesh, and lined up by the potential at its inner atoms. They are the bulk material's, and lack a thin layer's confinement, though a monolayer's are those of the lone sheet. A crystal's have r²SCAN's shift from spin–orbit coupling, which nothing else has, and a glass's lie in the tails of its bands. No energy has vibrations or temperature.", "known_errors": "Against 10 measured activation energies of H₂'s reaction with dangling bonds and of the H's loss, with zero-point terms, HSE06 was 0.35 eV off on average (16% of their size). That missed our marks, but beat predicting no change between like cases. The others' mean misses were: HISS 0.36 eV (17%), r²SCAN 0.39 eV (18%). At the Si and Ge of a channel, its barriers counted from H₂ in the gas were on average 0.33 eV too low (21%), and its energies to free an H atom 0.48 eV too high (18%). Some of the measured barriers count from H₂ dissolved in the oxide, which could move that first error by 0.1 eV (6%) either way. Those are all in Si, SiGe, SiC or SiO₂, and no other material's, passivant's or step's energy was checked. r²SCAN's anharmonic X–H stretches were on average 2.6% from 12 measured ones, some of them on free surfaces. That failed our check, as it did no better between like cases than predicting no change. Against 10 measured levels of dangling bonds at Si and SiC under SiO₂, HSE06 was 0.58 eV off on average (28% of the gap). That failed our check, as it did no better between like cases than predicting no change. On Si its +1/0 levels were on average 0.31 eV too low (28%), and its 0/−1 levels 0.13 eV too high (12%). On SiC those of a C adatom over a second-layer C, which may not be the measured centre, were 2.01 eV too high (62%). Against 46 measured levels of main-group defects in bulk crystals, placed in the middle of such stacks' channels, HSE06 gave a value for 43, and was 0.13 eV off on average (7% of the gap). That missed our marks, but beat predicting no change between like cases. Against 24 measured levels of transition metals placed likewise, HSE06 was 0.18 eV off on average (13% of the gap). That passed our check. Against 9 measured levels in insulators, which are less surely assigned, HSE06 gave a value for 7, and was 0.54 eV off on average (8% of the insulator's calculated gap), mostly too low. That missed our marks, but beat predicting no change between like cases. Against 36 measured valence offsets at insulators, HSE06 was 0.73 eV off on average (36% of their size), mostly too low. That missed our marks, but beat predicting no change between like cases. HSE06's isotropic hyperfine couplings were a median of 22% from 9 measured ones. That missed our marks, but beat predicting no change between like cases. A 4×4 k-mesh moved r²SCAN's formation energies of seven defects by up to 0.03 eV (about 1%) in a stack on Si that is 12 Å wide, and a Si vacancy's by 0.18 eV (about 5%) in one of 11 Å. The search for forms had one round unless the method says two, and it can miss a lower one, above all in a glass. After one round, a harder search put some charge over 0.1 eV lower in r²SCAN in 18 of 70 random defects, by 0.55 eV on average (19% of those formation energies) and up to 1.3. After two, a third round did so in 8 of 50 others, by 0.47 eV on average (23% of those formation energies) and up to 1.0. A state with fewer than two unpaired electrons had our DFT code's light search for lower electronic states, and its standard one lowered none of 180 such states. In 139 defects, VASP's r²SCAN levels on the same structures differed by 0.02 eV on average (0.8% of the first layer's HSE06 gap). In 73 cases drawn at random, a wider search from another seed found a passivated form over 0.1 eV lower in r²SCAN for 21, by up to 3.44 eV (74% of its binding energy). In 69 cases, VASP's r²SCAN binding energy on the same structures differed by 0.03 eV on average (0.5%).", "notes": ["In each charge the search preferred forms in which each group stays whole. One with other bonds can be lower.", "In HSE06's charge 0 the named bond is still whole, and another has broken.", "At a level outside the gap of Si₀.₇₅Ge₀.₂₅, one of the two charges would in time give its carrier to those bands. It stays at the defect here, since this thin cell's gap is wider or its own atoms hold it."], "conventions": "Edges, levels and orbitals count from each functional's own valence edge of Si₀.₇₅Ge₀.₂₅, where that layer comes nearest to the bare defect. A built-in field makes that edge vary with depth, which moves any energy that changes the charge. A binding energy is what it takes to remove the passivant, and a reaction energy is negative where passivation gives energy off. An energy at an edge or at mid-gap has the Fermi level there in Si₀.₇₅Ge₀.₂₅, and each defect in its lowest held charge. Atoms keep their numbers in the clean stack, added ones follow those, and z runs across the layers. Each near atom is at its periodic image nearest the defect, so a bond may cross the cell's edge. An IAO charge is an atom's charge in our DFT code's intrinsic atomic orbitals.", "band_edges_eV": {"HSE06": {"Si₀.₇₅Ge₀.₂₅": {"valence": 0.0, "conduction": 0.91}, "amorphous SiO₂": {"valence": -3.74, "conduction": 3.73}}, "HISS": {"Si₀.₇₅Ge₀.₂₅": {"valence": 0.0, "conduction": 1.17}, "amorphous SiO₂": {"valence": -4.26, "conduction": 4.28}}, "TASK": {"Si₀.₇₅Ge₀.₂₅": {"valence": 0.0, "conduction": 0.84}, "amorphous SiO₂": {"valence": -3.57, "conduction": 4.93}}, "r²SCAN": {"Si₀.₇₅Ge₀.₂₅": {"valence": 0.0, "conduction": 0.57}, "amorphous SiO₂": {"valence": -3.14, "conduction": 3.22}}, "G₀W₀ from HSE06, in the bulk crystal, on HSE06's scale, with no like correction to the defect's levels": {"known_error": "G₀W₀'s edges aren't shown to be better than the hybrids'. It has no vertex terms or vibrations, its gap of Si is 1.41 eV, or 26% over the 1.12 measured at room temperature, and a start from r²SCAN made seven crystals' gaps 6 to 15% narrower.", "Si₀.₇₅Ge₀.₂₅": {"valence": -0.55, "conduction": 0.63}}}, "binding_energy_eV": {"against a free NH radical": {"with both in charge +2": {"HSE06": 5.63, "HISS": 5.72, "r²SCAN": 5.85}, "with both in charge 0": {"HSE06": 4.42, "HISS": 4.51, "r²SCAN": 4.52}, "at the valence edge": {"HSE06": 4.42, "HISS": 4.51, "r²SCAN": 4.52}, "at mid-gap": {"HSE06": 4.42, "HISS": 4.51, "r²SCAN": 4.52}, "at the conduction edge": {"HSE06": 4.42, "HISS": 4.51, "r²SCAN": 4.52}}}, "reaction_energy_at_mid-gap_eV": {"exchanging atoms with N₂ molecules and H₂ molecules": {"HSE06": -0.95, "HISS": -1.21, "r²SCAN": -1.06}, "from NH₃, giving off H₂": {"HSE06": 0.16, "HISS": 0.02, "r²SCAN": -0.07}}, "effect on the gap of Si₀.₇₅Ge₀.₂₅": {"bare, it is neutral across the gap; with the passivant, it is neutral across the gap": ["HSE06", "HISS", "TASK", "r²SCAN"]}, "lowest_held_charges_as_the_Fermi_level_rises_through_that_gap": {"bare": {"HSE06": ["0"], "HISS": ["0"], "TASK": ["0"], "r²SCAN": ["0"]}, "passivated": {"HSE06": ["0"], "HISS": ["0"], "TASK": ["0"], "r²SCAN": ["0"]}}, "charge_transition_levels_eV": {"bare": {"+2/0": {"HSE06": -0.84, "HISS": -0.78, "TASK": -1.26, "r²SCAN": -1.05}}, "passivated": {"+2/+1, which are never the lowest together in HSE06": {"HSE06": -0.11, "HISS": 0.01, "TASK": -0.35, "r²SCAN": -0.27}, "+2/0": {"HSE06": -0.23, "HISS": -0.17, "TASK": -0.4, "r²SCAN": -0.38}, "+1/0, which are never the lowest together in HSE06": {"HSE06": -0.36, "HISS": -0.35, "TASK": -0.45, "r²SCAN": -0.49}}}, "agreement_of_the_functionals": {"spread_of_the_binding_energy_at_mid-gap": "0.10 eV, or 2% of HSE06's binding energy", "all_give_the_reaction_with_the_elements_one_sign": true}, "bare_at_mid-gap_in_HSE06": [{"charge": "0", "net_spin_moment_mu_B": 0, "atoms": [{"atom": "Si90", "bonds_angstrom": {"O108": 1.689, "Si98": 2.312, "Si82": 2.382, "Si81": 2.382}, "bond_angles_degrees": [85.7, 102.8, 108.2, 114.0, 119.4, 125.8], "iao_charge": 0.47, "iao_charge_in_the_clean_stack": 0.47}, {"atom": "Si98", "bonds_angstrom": {"O203": 1.627, "O208": 1.648, "Ge95": 2.299, "Si90": 2.312}, "bond_angles_degrees": [103.3, 105.2, 109.0, 111.6, 111.7, 116.0], "iao_charge": 1.08, "iao_charge_in_the_clean_stack": 1.08}], "distances_across_the_defect_angstrom": {"Si90–Si98": 2.31}, "largest_move_of_a_host_atom_angstrom": {"within 5 Å": 0.0, "beyond": 0.01}, "included_correction_for_periodic_images_eV": 0.0}], "passivated_in_HSE06": [{"charge": "+2", "net_spin_moment_mu_B": 0, "atoms": [{"atom": "N209", "bonds_angstrom": {"H210": 1.022, "Si90": 1.771, "Si98": 1.783, "Ge95": 2.312}, "bond_angles_degrees": [94.1, 104.7, 105.4, 109.2, 113.5, 125.8], "iao_charge": -0.89}, {"atom": "H210", "bonds_angstrom": {"N209": 1.022}, "iao_charge": 0.31}, {"atom": "Si90", "bonds_angstrom": {"N209": 1.771, "Si82": 2.269, "Si81": 2.289}, "bond_angles_degrees": [108.3, 118.3, 130.4], "iao_charge": 0.66, "iao_charge_in_the_clean_stack": 0.47}, {"atom": "Si98", "bonds_angstrom": {"O208": 1.599, "O203": 1.599, "O108": 1.624, "N209": 1.783}, "bond_angles_degrees": [98.9, 106.8, 107.2, 111.3, 112.4, 118.6], "iao_charge": 1.77, "iao_charge_in_the_clean_stack": 1.08}, {"atom": "O108", "bonds_angstrom": {"Si98": 1.624, "Si97": 1.658}, "bond_angles_degrees": [154.3], "iao_charge": -0.9, "iao_charge_in_the_clean_stack": -0.89}, {"atom": "Ge95", "bonds_angstrom": {"N209": 2.312, "Si84": 2.401, "Si85": 2.426, "Ge103": 2.581}, "bond_angles_degrees": [89.0, 97.4, 109.9, 111.7, 120.2, 125.0], "iao_charge": 0.23, "iao_charge_in_the_clean_stack": -0.18}], "distances_across_the_defect_angstrom": {"Si90–Si98": 2.97}, "new_bonds_angstrom": {"Si90–N209": 1.77, "Ge95–N209": 2.31, "Si98–O108": 1.62, "Si98–N209": 1.78, "N209–H210": 1.02}, "broken_bonds_angstrom": {"Si90–Si98": 2.97, "Si90–O108": 3.05, "Ge95–Si98": 3.35}, "largest_move_of_a_host_atom_angstrom": {"within 5 Å": 1.15, "beyond": 0.19}, "localised_orbitals": [{"eV": -0.01, "spin": "both", "filling": 0.0, "share_on_the_near_atoms": 0.64, "largest_shares": {"Si90": 0.3, "Ge95": 0.05}}], "included_correction_for_periodic_images_eV": 0.16}, {"charge": "+1", "net_spin_moment_mu_B": 1, "atoms": [{"atom": "N209", "bonds_angstrom": {"H210": 1.022, "Si98": 1.775, "Si90": 1.814, "Ge95": 2.145}, "bond_angles_degrees": [99.0, 103.3, 104.6, 114.1, 116.1, 116.5], "iao_charge": -0.86}, {"atom": "H210", "bonds_angstrom": {"N209": 1.022}, "iao_charge": 0.32}, {"atom": "Si90", "bonds_angstrom": {"N209": 1.814, "Si82": 2.268, "Si81": 2.278}, "bond_angles_degrees": [108.7, 120.4, 130.6], "iao_charge": 0.36, "iao_charge_in_the_clean_stack": 0.47}, {"atom": "Si98", "bonds_angstrom": {"O208": 1.6, "O203": 1.607, "O108": 1.621, "N209": 1.775}, "bond_angles_degrees": [98.2, 106.8, 109.7, 111.4, 112.5, 117.0], "iao_charge": 1.77, "iao_charge_in_the_clean_stack": 1.08}, {"atom": "O108", "bonds_angstrom": {"Si98": 1.621, "Si97": 1.657}, "bond_angles_degrees": [153.0], "iao_charge": -0.89, "iao_charge_in_the_clean_stack": -0.89}, {"atom": "Ge95", "bonds_angstrom": {"N209": 2.145, "Si84": 2.407, "Si85": 2.424, "Ge103": 2.59}, "bond_angles_degrees": [91.5, 99.9, 109.3, 110.3, 118.8, 124.4], "iao_charge": 0.24, "iao_charge_in_the_clean_stack": -0.18}], "distances_across_the_defect_angstrom": {"Si90–Si98": 3.05}, "new_bonds_angstrom": {"Si90–N209": 1.81, "Ge95–N209": 2.15, "Si98–O108": 1.62, "Si98–N209": 1.78, "N209–H210": 1.02}, "broken_bonds_angstrom": {"Si90–Si98": 3.05, "Si90–O108": 3.25, "Ge95–Si98": 3.3}, "largest_move_of_a_host_atom_angstrom": {"within 5 Å": 1.16, "beyond": 0.21}, "hirshfeld_spins": {"Si90": 0.36}, "hyperfine_couplings_MHz": [{"atom": "Si90", "isotope": "Si-29", "isotropic": -215.9, "principal_values": [-328.5, -160.4, -158.7]}, {"atom": "Si76", "isotope": "Si-29", "isotropic": -62.1, "principal_values": [-65.0, -63.2, -58.0]}, {"atom": "Si77", "isotope": "Si-29", "isotropic": -53.0, "principal_values": [-56.0, -54.4, -48.6]}, {"atom": "Si82", "isotope": "Si-29", "isotropic": -45.8, "principal_values": [-50.0, -44.6, -42.9]}], "localised_orbitals": [{"eV": -0.34, "spin": "up", "filling": 1.0, "share_on_the_near_atoms": 0.62, "largest_shares": {"Si90": 0.3, "Si77": 0.05, "Si81": 0.05, "Ge69": 0.05}}, {"eV": 0.65, "spin": "down", "filling": 0.0, "share_on_the_near_atoms": 0.52, "largest_shares": {"Si90": 0.21, "Si77": 0.04, "Si76": 0.04, "Si81": 0.04}}], "included_correction_for_periodic_images_eV": 0.07}, {"charge": "0", "net_spin_moment_mu_B": 0, "atoms": [{"atom": "N209", "bonds_angstrom": {"H210": 1.014, "Si90": 1.69, "Si82": 1.713}, "bond_angles_degrees": [109.7, 112.3, 137.8], "iao_charge": -1.0}, {"atom": "H210", "bonds_angstrom": {"N209": 1.014}, "iao_charge": 0.31}, {"atom": "Si90", "bonds_angstrom": {"O108": 1.67, "N209": 1.69, "Si98": 2.276, "Si81": 2.362}, "bond_angles_degrees": [93.2, 107.5, 110.5, 111.2, 114.9, 118.4], "iao_charge": 0.88, "iao_charge_in_the_clean_stack": 0.47}, {"atom": "Si98", "bonds_angstrom": {"O203": 1.628, "O208": 1.646, "Si90": 2.276, "Ge95": 2.312}, "bond_angles_degrees": [103.0, 104.9, 110.4, 111.2, 112.0, 115.3], "iao_charge": 1.04, "iao_charge_in_the_clean_stack": 1.08}, {"atom": "Si82", "bonds_angstrom": {"N209": 1.713, "Ge93": 2.352, "Si77": 2.358, "Si74": 2.372}, "bond_angles_degrees": [89.9, 109.3, 113.4, 114.0, 114.3, 115.0], "iao_charge": 0.49, "iao_charge_in_the_clean_stack": 0.0}], "distances_across_the_defect_angstrom": {"Si90–Si98": 2.28}, "new_bonds_angstrom": {"Si82–N209": 1.71, "Si90–N209": 1.69, "N209–H210": 1.01}, "broken_bonds_angstrom": {"Si82–Si90": 3.18}, "largest_move_of_a_host_atom_angstrom": {"within 5 Å": 0.52, "beyond": 0.16}, "included_correction_for_periodic_images_eV": 0.0, "near_atoms_angstrom": {"Si90": [-0.77, 0.48, -0.23], "N209": [0.09, -0.92, -0.65], "H210": [0.09, -1.57, 0.12], "O108": [-1.58, 0.15, 1.19], "Si98": [0.6, 2.01, 0.76], "Si82": [0.83, -1.58, -2.05], "O203": [1.43, 1.35, 1.99], "O107": [-2.57, -1.8, -0.02], "Si81": [-2.0, 1.29, -2.07], "Si97": [-2.98, -0.66, 1.06], "H106": [-0.38, -3.11, 1.22], "O208": [-0.46, 3.14, 1.32], "O171": [3.15, -0.7, 1.83], "Ge93": [2.19, -2.92, -0.69], "Ge95": [2.2, 2.94, -0.62], "Si123": [2.73, 0.64, 2.64], "Si77": [2.01, -0.03, -3.38], "Si101": [3.72, -1.6, 0.59], "Si100": [0.51, -4.11, 0.56], "Ge91": [-3.31, 2.66, -0.67], "Si99": [-1.75, 3.91, 0.67], "Si74": [-0.65, -2.82, -3.43], "Si84": [0.73, 4.09, -2.11]}}], "hydrogen's_vibrations_in_r²SCAN": {"charge": "0", "stretches_with_only_that_bond's_atoms_moving_per_cm": [{"bond": "N209–H210", "length_angstrom": 1.015, "with_H": {"harmonic": 3463, "anharmonic_fundamental": 3290}, "with_D": {"harmonic": 2530, "anharmonic_fundamental": 2438}}]}, "higher_forms_with_the_passivant": {"charge +2": {"r²SCAN": [{"eV_higher": 0.39, "net_spin_moment_mu_B": 0, "new_bonds_angstrom": {"Si90–N209": 1.79, "Ge95–N209": 2.26, "Si98–O108": 1.63, "Si98–N209": 1.79, "N209–H210": 1.03}, "broken_bonds_angstrom": {"Si90–Si98": 3.0, "Si90–O108": 3.01, "Ge95–Si98": 3.39}}, {"eV_higher": 0.61, "net_spin_moment_mu_B": 0, "new_bonds_angstrom": {"Si90–N209": 1.84, "Ge95–N209": 2.15, "Si98–O108": 1.73, "Si98–N209": 1.75, "N209–H210": 1.03}, "broken_bonds_angstrom": {"Si90–Si98": 2.66, "Ge95–Si98": 3.32}}, {"eV_higher": 1.22, "net_spin_moment_mu_B": 0, "new_bonds_angstrom": {"Si82–N209": 1.78, "Si90–O107": 1.8, "Si90–N209": 1.67, "N209–H210": 1.02}, "broken_bonds_angstrom": {"Si82–Si90": 3.04, "Si90–Si98": 3.41}}]}, "charge +1": {"r²SCAN": [{"eV_higher": 0.41, "net_spin_moment_mu_B": 1, "new_bonds_angstrom": {"Si90–N209": 1.84, "Ge95–N209": 2.17, "Si98–O108": 1.63, "Si98–N209": 1.78, "N209–H210": 1.02}, "broken_bonds_angstrom": {"Si90–Si98": 2.96, "Si90–O108": 2.98, "Ge95–Si98": 3.36}}]}, "charge 0": {"r²SCAN": [{"eV_higher": 0.13, "net_spin_moment_mu_B": 0, "new_bonds_angstrom": {"Si90–N209": 1.69, "Si98–N209": 1.7, "N209–H210": 1.01}, "broken_bonds_angstrom": {"Si90–Si98": 3.01}}, {"eV_higher": 0.71, "net_spin_moment_mu_B": 0, "new_bonds_angstrom": {"Si90–N209": 1.84, "Ge95–N209": 2.12, "Si98–O108": 1.62, "Si98–N209": 1.76, "N209–H210": 1.02}, "broken_bonds_angstrom": {"Si90–Si98": 3.14, "Si90–O108": 3.47, "Ge95–Si98": 3.29}}, {"eV_higher": 1.38, "net_spin_moment_mu_B": 0, "new_bonds_angstrom": {"Si90–N209": 1.69, "Ge95–N209": 1.87, "Si98–Ge103": 2.41, "N209–H210": 1.01}, "broken_bonds_angstrom": {"Si90–Si98": 4.17, "Ge95–Ge103": 3.7}}]}}, "run_times": ["r²SCAN relaxation in our DFT code, 10 runs (208 atoms): 37 to 381 s each on 16 vCPUs (AMD EPYC, Intel Xeon).", "search of the defect's forms with the learned potential PET-MAD, 4 runs (208 to 210 atoms): 260 to 478 s each on 16 vCPUs (AMD EPYC, Intel Xeon).", "r²SCAN single point with a search for lower states in our DFT code, 3 runs (208 atoms): 97 to 121 s each on 16 vCPUs (AMD EPYC, Intel Xeon).", "r²SCAN rough single points on the proposed forms in our DFT code, 10 runs (208 to 210 atoms): 32 to 125 s each on 16 vCPUs (AMD EPYC, AMD EPYC 9755, Intel Xeon, Intel Xeon 6975P-C).", "relaxations with a learned potential, and not DFT, 10 runs (208 to 210 atoms): 5 to 13 s each on one shared H100.", "r²SCAN relaxation in our DFT code, 20 runs (208 to 210 atoms): 11 to 18 s each on one H100.", "HSE06 relaxation in our DFT code (208 atoms): 221 s on 16 vCPUs (AMD EPYC).", "HSE06 single point with a search for lower states in our DFT code, 5 runs (208 to 210 atoms): 30 to 34 s each on one H100.", "HSE06 relaxation in our DFT code, 3 runs (208 atoms): 13 to 29 s each on one H200.", "HSE06 single point with a search for lower states in our DFT code (208 atoms): 27 s on one H200.", "HISS single point with a search for lower states in our DFT code, 2 runs (208 atoms): 42 to 58 s each on one H200.", "HISS single point with a search for lower states in our DFT code, 4 runs (208 to 210 atoms): 44 to 45 s each on one H100.", "TASK single point with a search for lower states in our DFT code, 2 runs (208 atoms): 91 to 361 s each on 16 vCPUs (AMD EPYC, Intel Xeon).", "TASK single point with a search for lower states in our DFT code, 4 runs (208 to 210 atoms): 11 to 13 s each on one H100.", "r²SCAN single point with a search for lower states in our DFT code, 6 runs (210 atoms): 11 to 23 s each on one H100.", "HSE06 relaxation in our DFT code, 3 runs (210 atoms): 15 to 21 s each on one H100.", "r²SCAN displacements of hydrogen in our DFT code (210 atoms): 298 s on 16 vCPUs (Intel Xeon 6975P-C)."]}